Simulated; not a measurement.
{"material": "Bi₂Te₂Se on WSi₂N₄", "family": "stacked monolayers of unlike semiconductors", "design": {"first": "WSi2N4", "second": "Bi2Te2Se"}, "what": "The band offsets of one monolayer on another. The barrier for an electron is the second sheet's conduction edge less the first's, and for a hole the first's valence edge less the second's. Where a sheet's two faces are of different elements, the one named last faces the other sheet. A polar sheet's free structure may be given either way up. No sheet's stability was tested. Structures are Cartesian, in Å.", "method": "The programs are VASP 6.6.1 (our patched build r9) and our DFT code, both without spin polarisation. Each free sheet is relaxed in r²SCAN+rVV10 in VASP, within its structure type, after a rough relaxation in PBEsol. Its band edges against the vacuum are from HSE06 in VASP, plus a shift by spin–orbit coupling. Its r²SCAN edges, which are given for comparison, are also VASP's, without the coupling. For WSi₂N₄, the spin–orbit shift is from r²SCAN in VASP. For Bi₂Te₂Se, the spin–orbit shift is the difference between HSE06's bands with and without the coupling, in our DFT code. That sheet's bands are then interpolated onto a finer k-mesh, with the help of r²SCAN's bands with the coupling, also from our DFT code. A slightly strained common cell gives the spacing, the binding and the dipole that joining makes, which is added to the offsets. The stack is relaxed in r²SCAN+rVV10 in VASP, with no dipole correction. Its binding and dipole are from single points in r²SCAN+rVV10 in our DFT code, with a dipole correction and without spin–orbit coupling. The common cell stands for a twisted or incommensurate stack, on which the spacing and binding depend. The sheets' mixing of states and screening of each other are left out, as are excitons, and an alloy is one ordered cell. The check against measurements used only VASP, with spin–orbit shifts from r²SCAN, so the steps in our DFT code are untested against measurement.", "check_against_measurements": {"summary": "No barrier for electrons was scored against a measurement in this family. Five between dichalcogenides of Mo, W or Pt were missed by 0.07 eV on average (Baranowski 2017, Li 2021, Catanzaro 2023, Zhao 2024, Zhang 2025). The one that was found for another sheet, from MoS₂ into BN, is converted from two measurements for holes that disagree (Xing 2020, Huberich 2026), and the calculation is 1.3 eV under their mean. The barrier for holes failed its check, mostly through doubtful measurements that it missed by up to 2.8 eV, as from WSe₂ into SnS₂ (Zribi 2019). It was 0.4 to 0.5 eV too small into BN from three dichalcogenides (Ulstrup 2019, Sushko 2020, Magorrian 2022), and 0.4 too large from MoSe₂ into PbI₂ (Xiao 2020). From WS₂ into GaS it is 0.97 eV, against 0.58 for stoichiometric GaS and 0.92 for a sulphur-poor film (Lu 2021). The least change below is a guess from those misses. No binding energy was checked.", "properties": {"barrier for electrons": {"bar": "unchecked", "least_change_taken_as_resolved": "0.6 eV"}}, "failed": {"barrier for holes": "an error in a change of 1.12 eV, against a bar of 0.35 and 1.07 for predicting no change, mostly through three doubtful measurements among nine"}}, "caution": "Some of these results are doubtful; see the notes after them.", "first": {"name": "WSi2N4", "formula": "WSi2N4", "structure_type": "seven planes, like MoSi₂N₄", "edges_against_the_facing_vacuum_eV": {"r2SCAN": {"valence": -5.199, "conduction": -2.913}, "HSE06": {"valence": -5.583, "conduction": -2.824}, "HSE06_with_spin_orbit_shift": {"valence": -5.598, "conduction": -2.868}}, "edges_in_this_cell's_zone": ["Γ", "K"], "gap_eV": 2.73, "least_direct_gap_eV": 2.76, "vacuum_rise_from_far_to_facing_side_eV": 0.0, "before_relaxing": {"symbols": ["N", "Si", "N", "W", "N", "Si", "N"], "cell": [[2.9484, 0.0, 0.0], [-1.4742, 2.553389, 0.0], [0.0, 0.0, 21.318539]], "positions": [[1.4742, 0.85113, 7.0], [0.0, 1.70226, 7.643982], [0.0, 1.70226, 9.463982], [0.0, 0.0, 10.659269], [0.0, 1.70226, 11.854557], [0.0, 1.70226, 13.674557], [1.4742, 0.85113, 14.318539]]}, "relaxed": {"symbols": ["N", "Si", "N", "W", "N", "Si", "N"], "cell": [[2.895136, 0.0, 0.0], [-1.447568, 2.507261, 0.0], [0.0, 0.0, 20.969224]], "positions": [[1.447568, 0.835754, 7.0], [0.0, 1.671507, 7.492922], [0.0, 1.671507, 9.227917], [0.0, -0.0, 10.484612], [0.0, 1.671507, 11.741307], [0.0, 1.671507, 13.476302], [1.447568, 0.835754, 13.969224]]}}, "second": {"name": "Bi2Te2Se", "formula": "Bi2Te2Se", "structure_type": "five planes, like Bi₂Te₃", "edges_against_the_facing_vacuum_eV": {"r2SCAN": {"valence": -5.644, "conduction": -4.463}, "HSE06": {"valence": -5.813, "conduction": -4.451}, "HSE06_with_spin_orbit_shift": {"valence": -5.609, "conduction": -5.103}}, "edges_in_this_cell's_zone": ["0.14 Å⁻¹ from Γ", "Γ"], "gap_eV": 0.506, "least_direct_gap_eV": 0.747, "vacuum_rise_from_far_to_facing_side_eV": 0.0, "before_relaxing": {"symbols": ["Te", "Bi", "Se", "Bi", "Te"], "cell": [[4.5, 0.0, 0.0], [-2.25, 3.897114, 0.0], [0.0, 0.0, 19.19308]], "positions": [[0.0, 0.0, 7.0], [0.0, 2.598076, 8.5], [2.25, 1.299038, 9.59654], [0.0, 0.0, 10.69308], [0.0, 2.598076, 12.19308]]}, "relaxed": {"symbols": ["Te", "Bi", "Se", "Bi", "Te"], "cell": [[4.287766, 0.0, 0.0], [-2.143883, 3.713314, 0.0], [0.0, 0.0, 21.246226]], "positions": [[0.0, 0.0, 7.0], [0.0, 2.475543, 8.760946], [2.143883, 1.237771, 10.623113], [-0.0, 0.0, 12.48528], [0.0, 2.475543, 14.246226]]}}, "alignment": "type I, with both carriers lowest in Bi₂Te₂Se", "barriers_from_first_into_second_eV": {"electron": -2.09, "hole": -0.134}, "stack": {"principal_strains": [[-0.0063, -0.0063], [0.0064, 0.0064]], "spacing_A": 3.529, "rigid_binding_meV_per_A2": 15.25, "rise_of_second_sheet_by_the_dipole_eV": 0.145, "before_relaxing": {"symbols": ["N", "Si", "N", "W", "N", "Si", "N", "N", "Si", "N", "W", "N", "Si", "N", "N", "Si", "N", "W", "N", "Si", "N", "N", "Si", "N", "W", "N", "Si", "N", "N", "Si", "N", "W", "N", "Si", "N", "N", "Si", "N", "W", "N", "Si", "N", "N", "Si", "N", "W", "N", "Si", "N", "N", "Si", "N", "W", "N", "Si", "N", "N", "Si", "N", "W", "N", "Si", "N", "Te", "Bi", "Se", "Bi", "Te", "Te", "Bi", "Se", "Bi", "Te", "Te", "Bi", "Se", "Bi", "Te", "Te", "Bi", "Se", "Bi", "Te"], "cell": [[8.630645, 0.0, 0.0], [-4.315322, 7.474357, 0.0], [0.0, 0.0, 31.50045]], "positions": [[1.438441, 0.830484, 7.0], [0.0, 1.660968, 7.492922], [0.0, 1.660968, 9.227917], [0.0, 0.0, 10.484612], [0.0, 1.660968, 11.741307], [0.0, 1.660968, 13.476302], [1.438441, 0.830484, 13.969224], [0.0, 3.321937, 7.0], [-1.438441, 4.15242, 7.492922], [-1.438441, 4.15242, 9.227917], [-1.438441, 2.491452, 10.484612], [-1.438441, 4.15242, 11.741307], [-1.438441, 4.15242, 13.476302], [0.0, 3.321937, 13.969224], [-1.438441, 5.813389, 7.0], [-2.876881, 6.643873, 7.492922], [-2.876881, 6.643873, 9.227917], [-2.876881, 4.982905, 10.484612], [-2.876881, 6.643873, 11.741307], [-2.876881, 6.643873, 13.476302], [-1.438441, 5.813389, 13.969224], [4.315322, 0.830484, 7.0], [2.876882, 1.660968, 7.492922], [2.876882, 1.660968, 9.227917], [2.876882, 0.0, 10.484612], [2.876882, 1.660968, 11.741307], [2.876882, 1.660968, 13.476302], [4.315322, 0.830484, 13.969224], [2.876882, 3.321937, 7.0], [1.438441, 4.15242, 7.492922], [1.438441, 4.15242, 9.227917], [1.438441, 2.491452, 10.484612], [1.438441, 4.15242, 11.741307], [1.438441, 4.15242, 13.476302], [2.876882, 3.321937, 13.969224], [1.438441, 5.813389, 7.0], [0.0, 6.643873, 7.492922], [0.0, 6.643873, 9.227917], [0.0, 4.982905, 10.484612], [0.0, 6.643873, 11.741307], [0.0, 6.643873, 13.476302], [1.438441, 5.813389, 13.969224], [7.192204, 0.830484, 7.0], [5.753763, 1.660968, 7.492922], [5.753763, 1.660968, 9.227917], [5.753763, 0.0, 10.484612], [5.753763, 1.660968, 11.741307], [5.753763, 1.660968, 13.476302], [7.192204, 0.830484, 13.969224], [5.753763, 3.321937, 7.0], [4.315322, 4.15242, 7.492922], [4.315322, 4.15242, 9.227917], [4.315322, 2.491452, 10.484612], [4.315322, 4.15242, 11.741307], [4.315322, 4.15242, 13.476302], [5.753763, 3.321937, 13.969224], [4.315322, 5.813389, 7.0], [2.876882, 6.643873, 7.492922], [2.876882, 6.643873, 9.227917], [2.876882, 4.982905, 10.484612], [2.876882, 6.643873, 11.741307], [2.876882, 6.643873, 13.476302], [4.315322, 5.813389, 13.969224], [-1.847661, 3.907179, 24.50045], [0.31, 2.661452, 22.739504], [6.782983, 1.415726, 20.877337], [-1.847661, 3.907179, 19.01517], [0.31, 2.661452, 17.254224], [2.467661, 3.907179, 24.50045], [4.625323, 2.661452, 22.739504], [2.467661, 1.415726, 20.877337], [2.467661, 3.907179, 19.01517], [4.625323, 2.661452, 17.254224], [0.31, 0.17, 24.50045], [-1.847661, 6.398631, 22.739504], [4.625322, 5.152905, 20.877337], [0.31, 0.17, 19.01517], [-1.847661, 6.398631, 17.254224], [4.625322, 0.17, 24.50045], [2.467662, 6.398631, 22.739504], [0.31, 5.152905, 20.877337], [4.625322, 0.17, 19.01517], [2.467662, 6.398631, 17.254224]]}, "relaxed": {"symbols": ["N", "Si", "N", "W", "N", "Si", "N", "N", "Si", "N", "W", "N", "Si", "N", "N", "Si", "N", "W", "N", "Si", "N", "N", "Si", "N", "W", "N", "Si", "N", "N", "Si", "N", "W", "N", "Si", "N", "N", "Si", "N", "W", "N", "Si", "N", "N", "Si", "N", "W", "N", "Si", "N", "N", "Si", "N", "W", "N", "Si", "N", "N", "Si", "N", "W", "N", "Si", "N", "Te", "Bi", "Se", "Bi", "Te", "Te", "Bi", "Se", "Bi", "Te", "Te", "Bi", "Se", "Bi", "Te", "Te", "Bi", "Se", "Bi", "Te"], "cell": [[8.630645, 0.0, 0.0], [-4.315322, 7.474357, 0.0], [0.0, 0.0, 31.74226]], "positions": [[1.438408, 0.830516, 7.000076], [-3e-05, 1.661002, 7.49803], [-2.4e-05, 1.660965, 9.23059], [-8.9e-05, -1e-05, 10.490309], [2.6e-05, 1.660775, 11.751515], [-5.2e-05, 1.661119, 13.483198], [1.438425, 0.830493, 13.982341], [-3.6e-05, 3.321968, 7.0], [-1.438481, 4.152453, 7.497989], [-1.438508, 4.152417, 9.230419], [7.192159, 2.491326, 10.490008], [-1.438694, 4.152313, 11.749634], [-1.438455, 4.152453, 13.479829], [-0.000679, 3.323305, 13.974858], [-1.438476, 5.813422, 7.000001], [-2.876906, 6.643909, 7.49803], [-2.876925, 6.643909, 9.230579], [-2.877054, 4.98298, 10.490005], [-2.87708, 6.644066, 11.751479], [-2.876804, 6.64381, 13.48315], [-1.437637, 5.81219, 13.974737], [4.31529, 0.830516, 7.000068], [2.876855, 1.660997, 7.497975], [2.87686, 1.660992, 9.230545], [2.876783, 8.6e-05, 10.49011], [2.876918, 1.661038, 11.751983], [2.876828, 1.660966, 13.483994], [4.315272, 0.829697, 13.982098], [2.876845, 3.321972, 7.000064], [1.438406, 4.152456, 7.498001], [1.438434, 4.152408, 9.230504], [1.43843, 2.4914, 10.490111], [1.438753, 4.152357, 11.750533], [1.438294, 4.152474, 13.481462], [2.876165, 3.322341, 13.982142], [1.438408, 5.813424, 7.000007], [-3.5e-05, 6.643911, 7.497996], [-3.9e-05, 6.643922, 9.23049], [2.8e-05, 4.982942, 10.4898], [6.1e-05, 6.644249, 11.75054], [-6.2e-05, 6.643781, 13.481435], [1.436912, 5.812555, 13.97841], [7.192174, 0.830522, 7.000089], [5.753717, 1.660998, 7.497998], [5.753682, 1.66098, 9.230546], [5.753841, 4.5e-05, 10.490184], [5.75361, 1.660938, 11.751749], [5.75376, 1.66105, 13.483618], [7.192163, 0.831131, 13.982409], [5.753722, 3.321964, 7.000033], [4.315287, 4.152446, 7.498001], [4.315263, 4.152392, 9.230558], [4.315273, 2.491472, 10.490219], [4.315175, 4.152371, 11.75174], [4.315367, 4.152432, 13.483603], [5.755058, 3.322733, 13.979408], [4.315294, 5.813422, 7.000091], [2.876845, 6.643908, 7.498022], [2.87684, 6.643885, 9.230644], [2.876918, 4.982995, 10.490184], [2.876917, 6.643942, 11.752285], [2.876732, 6.643824, 13.484605], [4.315849, 5.813087, 13.98236], [-1.847513, 3.907256, 24.74226], [0.31004, 2.661539, 22.988623], [6.782697, 1.416005, 21.12632], [-1.848262, 3.906821, 19.264165], [0.31091, 2.659133, 17.509781], [2.467658, 3.907254, 24.74223], [4.625392, 2.661485, 22.988047], [2.468928, 1.415797, 21.126399], [2.468016, 3.906492, 19.264184], [4.624722, 2.660995, 17.50855], [0.310019, 0.170019, 24.742158], [-1.847572, 6.398639, 22.988624], [4.625915, 5.151701, 21.126424], [0.310152, 0.170079, 19.263752], [-1.84914, 6.400428, 17.509816], [4.625383, 0.169967, 24.742233], [2.467683, 6.398646, 22.988716], [0.310171, 5.152472, 21.125972], [4.62491, 0.170633, 19.264168], [2.469523, 6.399609, 17.50864]]}}, "notes_on_the_results": {"warnings": ["One barrier is too near zero for this method to settle the type of alignment."]}, "run_times": ["HSE06 bands of a free sheet in our DFT code, on 12×12 k-points (5 atoms): 20 s on 16 vCPUs (Intel Xeon).", "HSE06 bands of a free sheet with spin–orbit coupling in our DFT code, on 12×12 k-points (5 atoms): 940 s on 16 vCPUs (Intel Xeon).", "r²SCAN bands of a free sheet with spin–orbit coupling in our DFT code, on 24×24 k-points (5 atoms): 44 s on 16 vCPUs (AMD EPYC).", "single point in r²SCAN+rVV10, in our DFT code, 3 runs (20 to 83 atoms): 27 to 177 s each on 8 vCPUs (AMD EPYC, Intel Xeon)."]}